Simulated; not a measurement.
{"subject": "A step of wet etching: the Si–C bond of Si(CH₂SiH₃)₂F–CH₂SiH₃, attacked in water by water, with 3 further water molecules", "context": "The cluster is a free molecule that stands for one site of SiC or SiCO, with no lattice to hold it. The etchant is met in rinses and every aqueous bath. Clusters and etchants are crossed systematically, so this needn't be a workable etch, and one step's rate isn't a film's etch rate.", "cluster_smiles": "F[Si:1](C[SiH3])(C[SiH3])[CH2:2][SiH3]", "etchant_smiles": "[OH2:3]", "numbered_atoms": "1 is the centre, 2 leaves it, and 3 or an atom like it attacks. Protons on N, O, S and halogens are free to move, so the names are of the starting forms.", "total_charge": 0, "method": {"search": "A learned potential (OrbMol-v2), with a correction for the solvent that we fitted to DFT, searched at random for the complexes, intermediates and saddles, with protons passing directly or by way of the other molecules. It kept only paths on which the named etchant breaks the named bond, though a water may bind the centre too, and which leave the cluster's other bonds whole. So an attack by another of the molecules, on another bond or on a capping group may be faster. Most of that search ran on a quicker network that we taught to copy the potential, which then refined the lowest. All structures are closed shells, so no path by way of radicals, or of the solid's own electrons and holes, was searched.", "structures_and_vibrations": "B3LYP-D4 in PySCF, in a C-PCM continuum of water with SMD's radii (but at least 2 Å for metals), then converged the lowest candidates, followed each saddle downhill to both its ends by relaxations in short steps, and gave the vibrations, by differences of its forces. Its basis is def2-SVP on H to F, and def2-TZVP on heavier atoms without the main groups' f functions, with diffuse functions on N, chalcogens and halogens. Every structure, vibration and energy here is from DFT or beyond. ", "energies": "Final energies are single points by PySCF, in the def2-TZVPD basis with density fitting, in SMD's continuum of water at 25 °C, with SMD18's radii for Br and I and at least 2 Å for each metal. Elements past Kr have def2's scalar-relativistic core potentials, and there is no other relativity, no spin–orbit coupling and no counterpoise correction. The second continuum is C-PCM, with 1.2 times the van der Waals radii (1.32 Å for H, and at least 2.4 Å for metals) and no surface tensions. The values in a vacuum are on the same structures. There most ions with two or more negative charges don't bind their last electrons, which only the basis holds in. CCSD(T) is a composite estimate of its basis limit in a vacuum, with ωB97M-V's solvation energy added: Hartree–Fock in quadruple zeta, MP2's correlation extrapolated from triple and quadruple zeta (both by PySCF), and Psi4's DLPNO-CCSD(T) less its local MP2 in triple zeta, with its normal cut-offs, but for a tight one on pairs and looser ones on triples. The bases are jun-cc-pV(n+d)Z for H, B to F and Al to Cl, cc-pwCVnZ for the d block, and aug-cc-pwCVnZ less its highest diffuse shell for the heavier p block, with core potentials from Cu on. The d block's outer cores and the heavier p block's d shells are correlated, and other cores are frozen. On 14 small reactions of ours, the local approximation was 0.014 eV (0.6% of their mean size) from canonical CCSD(T) on average, and at most 0.04 eV (3%), and bound every complex a little too weakly.", "charges_and_bond_orders": "Charges, Wiberg's bond orders (both in intrinsic atomic orbitals) and frontier levels are ωB97M-V's in SMD. Atoms are numbered by their lines in that point's own structure, and angles are in degrees.", "free_energies": "A free energy adds to each method's energy the zero-point and thermal terms of a rigid rotor and harmonic oscillator, with Grimme's free-rotor entropy for soft modes, at 1 mol/L. Each state is the lowest arrangement that was found for it, with no symmetry number or entropy of conformers, so values are for one bond. Changes of conformer and of hydrogen bonds, the moves of protons away from an intermediate's centre or within the reactants' and products' complexes, and a metal's uptake of water are all taken to be fast.", "barriers_and_rates": "The barrier is the largest rise in free energy along the path, from the separate reactants, their complex, or any intermediate that is reached before that rise's top. B3LYP-D4, with estimated thermal terms, judges which minima off the path are so reached. But where such a minimum seemed deep enough to raise the barrier, and its way in lay within about 30 kJ/mol of that top, ωB97M-V at 25 °C settles it for all methods. Every method's barrier is along the path that is lowest by ωB97M-V, which needn't be its own lowest. Rates are Eyring's, with no tunnelling or recrossing. The continuum is that of pure water at 25 °C at every temperature, which is a rough stand-in for a hot or concentrated bath, and its own entropy is counted in the energy. Bringing molecules together costs a gas's entropy here, so a barrier from the separate reactants probably grows too fast with temperature, by roughly 15 kJ/mol in 100 K, and these rates give no reliable activation energy."}, "known_errors": "These calculations missed their check against measurements, in every method. On 31 measured rates of molecules in water, ωB97M-V's barriers are 13 kJ/mol (17%) off on average, which is over a hundredfold in rate. It orders 49 of 53 clearly different pairs of molecules' rates rightly, but its differences are about as far off as the measured ones are large. Against 19 etch rates of Si, Ge and their compounds, each taken as one site's barrier, it's 27 kJ/mol (30%) off, and orders only 16 of 21 clear pairs rightly, so it doesn't predict selectivities. Its 22 activation energies are 30 kJ/mol (51%) too low on average. No molecule tested an oxidation, fluoride's attack on Si, or any bond of Si or Ge but Si–O, and nothing tested HfO₂, ZrO₂, a low-k film or any III–V compound but AlN. In our own tests, three new searches in place of the one, with an earlier and less thorough way of following them up, moved 102 barriers by 4 kJ/mol (6%) on average, 13 of them by over 10, and by at most 26. Converging and vibrating the structures again in a triple-zeta basis on every atom moved 21 smaller cases' barriers by 1.2 kJ/mol (1.4%) on average, and by at most 4. The forces leave out the grid's response. Adding it, on a finer grid, moved 34 structures' free energies by 0.3 kJ/mol on average (0.4% of a typical barrier), and by at most 3.", "separate_reactants": {"about": "The zero of every level is the cluster alone at 1 mol/L, and the etchant together with its waters at 13.8 mol/L, which is pure water's 55.3 shared among such clusters, each in the continuum.", "cluster": {"centre": "Si2", "centre's_charge": 1.64, "centre's_neighbours": [{"atoms": "Si2–C7", "group": "CH₂(Si), which leaves", "length_ang": 1.859, "bond_order": 0.81, "charge": -1.11}, {"atoms": "Si2–F1", "group": "F", "length_ang": 1.647, "bond_order": 0.61, "charge": -0.59, "hydrogen_bonds_accepted": 0, "angle_from_the_leaving_atom": 106}, {"atoms": "Si2–C3", "group": "CH₂(Si)", "length_ang": 1.858, "bond_order": 0.82, "charge": -1.11, "angle_from_the_leaving_atom": 112}, {"atoms": "Si2–C5", "group": "CH₂(Si)", "length_ang": 1.857, "bond_order": 0.82, "charge": -1.1, "angle_from_the_leaving_atom": 113}], "highest_filled_eV": -10.374, "lowest_empty_eV": 1.024}, "etchant_with_its_waters": {"molecules": "4 H₂O", "highest_filled_eV": -11.552}}, "mechanism": "associative: the centre takes a new group, and the bond breaks afterwards", "lowest_path_found": [{"point": "the reactants' complex", "molecules": "Si₄C₃H₁₅F + 4 H₂O", "free_energy_at_25_C_kJ_per_mol": {"ωB97M-V": 22.4, "PBE0-D3(BJ)": 20.0, "r²SCAN-D4": 21.3, "LC-ωPBE-D3(BJ)": 22.3, "ωB97M-V in C-PCM": 29.9}, "energy_without_thermal_terms_by_ωB97M-V_kJ_per_mol": -23.6, "centre": "Si2", "centre's_charge": 1.63, "centre's_neighbours": [{"atoms": "Si2–C7", "group": "CH₂(Si), which leaves", "length_ang": 1.855, "bond_order": 0.83, "charge": -1.1}, {"atoms": "Si2–F1", "group": "F", "length_ang": 1.656, "bond_order": 0.59, "charge": -0.57, "hydrogen_bonds_accepted": 1, "angle_from_the_leaving_atom": 106}, {"atoms": "Si2–C3", "group": "CH₂(Si)", "length_ang": 1.857, "bond_order": 0.83, "charge": -1.1, "angle_from_the_leaving_atom": 112}, {"atoms": "Si2–C5", "group": "CH₂(Si)", "length_ang": 1.856, "bond_order": 0.83, "charge": -1.1, "angle_from_the_leaving_atom": 113}], "imaginary_modes_counted_as_real_per_cm": ["8i"]}, {"point": "saddle 1", "what": "Between the two ends of its descents, Si2–O11 forms.", "unstable_mode_per_cm": "88i", "that_mode_mostly_changes": ["Si2–O11"], "free_energy_at_25_C_kJ_per_mol": {"ωB97M-V": 114.7, "PBE0-D3(BJ)": 119.3, "r²SCAN-D4": 114.2, "LC-ωPBE-D3(BJ)": 120.2, "ωB97M-V in C-PCM": 122.2}, "energy_without_thermal_terms_by_ωB97M-V_kJ_per_mol": 60.9, "centre": "Si2", "centre's_charge": 1.59, "centre's_neighbours": [{"atoms": "Si2–C7", "group": "CH₂(Si), which leaves", "length_ang": 1.923, "bond_order": 0.74, "charge": -1.09}, {"atoms": "Si2–F1", "group": "F", "length_ang": 1.748, "bond_order": 0.47, "charge": -0.61, "hydrogen_bonds_accepted": 1, "angle_from_the_leaving_atom": 154}, {"atoms": "Si2–C3", "group": "CH₂(Si)", "length_ang": 1.874, "bond_order": 0.8, "charge": -1.09, "angle_from_the_leaving_atom": 103}, {"atoms": "Si2–C5", "group": "CH₂(Si)", "length_ang": 1.905, "bond_order": 0.77, "charge": -1.08, "angle_from_the_leaving_atom": 97}, {"atoms": "Si2–O11", "group": "OH₂", "length_ang": 2.01, "bond_order": 0.37, "charge": -0.69, "hydrogen_bonds_accepted": 0, "angle_from_the_leaving_atom": 84}], "other_imaginary_modes_counted_as_real_per_cm": ["62i"]}, {"point": "intermediate 1", "what": "an adduct", "molecules": "Si₄C₃H₁₇OF + 3 H₂O", "free_energy_at_25_C_kJ_per_mol": {"ωB97M-V": 107.8, "PBE0-D3(BJ)": 110.0, "r²SCAN-D4": 103.4, "LC-ωPBE-D3(BJ)": 109.7, "ωB97M-V in C-PCM": 113.4}, "energy_without_thermal_terms_by_ωB97M-V_kJ_per_mol": 52.5, "centre": "Si2", "centre's_charge": 1.58, "centre's_neighbours": [{"atoms": "Si2–C7", "group": "CH₂(Si), which leaves", "length_ang": 1.947, "bond_order": 0.7, "charge": -1.1}, {"atoms": "Si2–F1", "group": "F", "length_ang": 1.822, "bond_order": 0.39, "charge": -0.64, "hydrogen_bonds_accepted": 1, "angle_from_the_leaving_atom": 166}, {"atoms": "Si2–C3", "group": "CH₂(Si)", "length_ang": 1.886, "bond_order": 0.79, "charge": -1.07, "angle_from_the_leaving_atom": 98}, {"atoms": "Si2–C5", "group": "CH₂(Si)", "length_ang": 1.888, "bond_order": 0.79, "charge": -1.08, "angle_from_the_leaving_atom": 98}, {"atoms": "Si2–O11", "group": "OH₂", "length_ang": 1.839, "bond_order": 0.48, "charge": -0.68, "hydrogen_bonds_accepted": 0, "angle_from_the_leaving_atom": 88}]}, {"point": "saddle 2", "what": "Between the two ends of its descents, H29 moves from O9 to O10.", "unstable_mode_per_cm": "317i", "that_mode_mostly_changes": ["O10–H29", "O9–H29"], "free_energy_at_25_C_kJ_per_mol": {"ωB97M-V": 109.7, "PBE0-D3(BJ)": 108.6, "r²SCAN-D4": 101.5, "LC-ωPBE-D3(BJ)": 109.9, "ωB97M-V in C-PCM": 117.5}, "energy_without_thermal_terms_by_ωB97M-V_kJ_per_mol": 62.6, "note": "By ωB97M-V, with the thermal terms, it lies under a neighbouring minimum, and so is no barrier from that side.", "centre": "Si2", "centre's_charge": 1.57, "centre's_neighbours": [{"atoms": "Si2–C7", "group": "CH₂(Si), which leaves", "length_ang": 1.955, "bond_order": 0.69, "charge": -1.1}, {"atoms": "Si2–F1", "group": "F", "length_ang": 1.859, "bond_order": 0.36, "charge": -0.65, "hydrogen_bonds_accepted": 1, "angle_from_the_leaving_atom": 169}, {"atoms": "Si2–C3", "group": "CH₂(Si)", "length_ang": 1.891, "bond_order": 0.79, "charge": -1.07, "angle_from_the_leaving_atom": 99}, {"atoms": "Si2–C5", "group": "CH₂(Si)", "length_ang": 1.89, "bond_order": 0.79, "charge": -1.08, "angle_from_the_leaving_atom": 97}, {"atoms": "Si2–O9", "group": "OH₂", "length_ang": 1.806, "bond_order": 0.54, "charge": -0.72, "hydrogen_bonds_accepted": 0, "angle_from_the_leaving_atom": 89}], "other_changing_bonds": [{"atoms": "O9–H29", "length_ang": 1.152, "bond_order": 0.47}, {"atoms": "O10–H29", "length_ang": 1.277, "bond_order": 0.36}], "other_imaginary_modes_counted_as_real_per_cm": ["14i"]}, {"point": "intermediate 2", "what": "an adduct", "molecules": "Si₄C₃H₁₆OF⁻ + H₃O⁺ + 2 H₂O", "free_energy_at_25_C_kJ_per_mol": {"ωB97M-V": 111.5, "PBE0-D3(BJ)": 109.6, "r²SCAN-D4": 103.0, "LC-ωPBE-D3(BJ)": 113.3, "ωB97M-V in C-PCM": 120.3}, "energy_without_thermal_terms_by_ωB97M-V_kJ_per_mol": 58.1, "centre": "Si2", "centre's_charge": 1.57, "centre's_neighbours": [{"atoms": "Si2–C7", "group": "CH₂(Si), which leaves", "length_ang": 1.966, "bond_order": 0.68, "charge": -1.1}, {"atoms": "Si2–F1", "group": "F", "length_ang": 1.908, "bond_order": 0.33, "charge": -0.66, "hydrogen_bonds_accepted": 1, "angle_from_the_leaving_atom": 172}, {"atoms": "Si2–C3", "group": "CH₂(Si)", "length_ang": 1.892, "bond_order": 0.78, "charge": -1.07, "angle_from_the_leaving_atom": 97}, {"atoms": "Si2–C5", "group": "CH₂(Si)", "length_ang": 1.893, "bond_order": 0.78, "charge": -1.07, "angle_from_the_leaving_atom": 98}, {"atoms": "Si2–O11", "group": "OH", "length_ang": 1.748, "bond_order": 0.62, "charge": -0.8, "hydrogen_bonds_accepted": 1, "angle_from_the_leaving_atom": 91}]}, {"point": "saddle 3", "what": "Between the two ends of its descents, Si2–C7 breaks, H31 moves from O10 to C7 and H32 moves from O11 to O10.", "unstable_mode_per_cm": "358i", "that_mode_mostly_changes": ["C7–H31"], "free_energy_at_25_C_kJ_per_mol": {"ωB97M-V": 181.5, "PBE0-D3(BJ)": 177.3, "r²SCAN-D4": 169.5, "LC-ωPBE-D3(BJ)": 190.9, "ωB97M-V in C-PCM": 191.0}, "energy_without_thermal_terms_by_ωB97M-V_kJ_per_mol": 137.6, "centre": "Si2", "centre's_charge": 1.71, "centre's_neighbours": [{"atoms": "Si2–C7", "group": "CH₂(Si), which leaves", "length_ang": 2.703, "bond_order": 0.18, "charge": -1.2}, {"atoms": "Si2–F1", "group": "F", "length_ang": 1.692, "bond_order": 0.53, "charge": -0.6, "hydrogen_bonds_accepted": 1, "angle_from_the_leaving_atom": 167}, {"atoms": "Si2–C3", "group": "CH₂(Si)", "length_ang": 1.859, "bond_order": 0.81, "charge": -1.1, "angle_from_the_leaving_atom": 87}, {"atoms": "Si2–C5", "group": "CH₂(Si)", "length_ang": 1.858, "bond_order": 0.8, "charge": -1.1, "angle_from_the_leaving_atom": 88}, {"atoms": "Si2–O10", "group": "OH", "length_ang": 1.682, "bond_order": 0.68, "charge": -0.87, "hydrogen_bonds_accepted": 1, "angle_from_the_leaving_atom": 72}], "other_changing_bonds": [{"atoms": "C7–H31", "length_ang": 1.781, "bond_order": 0.15}, {"atoms": "O10–H31", "length_ang": 1.031, "bond_order": 0.64}, {"atoms": "O10–H32", "length_ang": 1.475, "bond_order": 0.21}, {"atoms": "O11–H32", "length_ang": 1.043, "bond_order": 0.62}]}, {"point": "the products' complex", "molecules": "Si₃C₂H₁₁OF + SiCH₆ + 3 H₂O", "free_energy_at_25_C_kJ_per_mol": {"ωB97M-V": -69.2, "PBE0-D3(BJ)": -64.9, "r²SCAN-D4": -73.0, "LC-ωPBE-D3(BJ)": -64.5, "ωB97M-V in C-PCM": -66.6}, "energy_without_thermal_terms_by_ωB97M-V_kJ_per_mol": -113.3, "centre": "Si2", "centre's_charge": 1.78, "centre's_neighbours": [{"atoms": "Si2–C7", "group": "CH₃(Si), which leaves", "length_ang": 4.426, "bond_order": 0, "charge": -0.88}, {"atoms": "Si2–F1", "group": "F", "length_ang": 1.637, "bond_order": 0.61, "charge": -0.59, "hydrogen_bonds_accepted": 0}, {"atoms": "Si2–C3", "group": "CH₂(Si)", "length_ang": 1.85, "bond_order": 0.79, "charge": -1.13}, {"atoms": "Si2–C5", "group": "CH₂(Si)", "length_ang": 1.847, "bond_order": 0.81, "charge": -1.13}, {"atoms": "Si2–O11", "group": "OH", "length_ang": 1.637, "bond_order": 0.79, "charge": -0.89, "hydrogen_bonds_accepted": 1}]}], "barrier": {"at_25_C_kJ_per_mol": {"ωB97M-V": 181.5, "PBE0-D3(BJ)": 177.3, "r²SCAN-D4": 169.5, "LC-ωPBE-D3(BJ)": 190.9, "ωB97M-V in C-PCM": 191.0}, "range_over_the_methods_kJ_per_mol": 21.5, "that_range_as_percent_of_ωB97M-V's_barrier": 12, "by_ωB97M-V_it_runs": "from the separate reactants to saddle 3", "its_parts_by_ωB97M-V_kJ_per_mol": {"energy_in_a_vacuum": 156.1, "the_continuum": -18.5, "zero_point_energy": -3.2, "thermal_enthalpy": -1.2, "minus_T_times_entropy": 48.3}, "the_same_rise_by_the_structures'_B3LYP-D4_kJ_per_mol": 195.8}, "rates": [{"celsius": 25, "barrier_by_ωB97M-V_kJ_per_mol": 181.5, "log10_of_the_rate_per_second_in_pure_water": {"ωB97M-V": -19.0, "PBE0-D3(BJ)": -18.3, "r²SCAN-D4": -16.9, "LC-ωPBE-D3(BJ)": -20.6, "ωB97M-V in C-PCM": -20.7}}, {"celsius": 80, "barrier_by_ωB97M-V_kJ_per_mol": 191.0, "log10_of_the_rate_per_second_in_pure_water": {"ωB97M-V": -15.4, "PBE0-D3(BJ)": -14.8, "r²SCAN-D4": -13.6, "LC-ωPBE-D3(BJ)": -16.8, "ωB97M-V in C-PCM": -16.8}}, {"celsius": 160, "barrier_by_ωB97M-V_kJ_per_mol": 204.9, "log10_of_the_rate_per_second_in_pure_water": {"ωB97M-V": -11.8, "PBE0-D3(BJ)": -11.2, "r²SCAN-D4": -10.3, "LC-ωPBE-D3(BJ)": -12.9, "ωB97M-V in C-PCM": -12.9}}], "another_path": {"mechanism": "associative: the centre takes a new group, and the bond breaks afterwards", "points": ["the reactants' complex", "saddle 1", "intermediate 1", {"point": "saddle 4", "what": "Between the two ends of its descents, Si2–C7 breaks and H33 moves from O11 to C7.", "unstable_mode_per_cm": "405i", "that_mode_mostly_changes": ["C7–H33"], "free_energy_at_25_C_kJ_per_mol": {"ωB97M-V": 186.7, "PBE0-D3(BJ)": 179.9, "r²SCAN-D4": 171.6, "LC-ωPBE-D3(BJ)": 194.0, "ωB97M-V in C-PCM": 196.9}, "energy_without_thermal_terms_by_ωB97M-V_kJ_per_mol": 144.3, "centre": "Si2", "centre's_charge": 1.71, "centre's_neighbours": [{"atoms": "Si2–C7", "group": "CH₂(Si), which leaves", "length_ang": 2.679, "bond_order": 0.19, "charge": -1.19}, {"atoms": "Si2–F1", "group": "F", "length_ang": 1.692, "bond_order": 0.53, "charge": -0.59, "hydrogen_bonds_accepted": 1, "angle_from_the_leaving_atom": 167}, {"atoms": "Si2–C3", "group": "CH₂(Si)", "length_ang": 1.859, "bond_order": 0.81, "charge": -1.1, "angle_from_the_leaving_atom": 87}, {"atoms": "Si2–C5", "group": "CH₂(Si)", "length_ang": 1.858, "bond_order": 0.81, "charge": -1.09, "angle_from_the_leaving_atom": 88}, {"atoms": "Si2–O11", "group": "OH", "length_ang": 1.686, "bond_order": 0.67, "charge": -0.86, "hydrogen_bonds_accepted": 1, "angle_from_the_leaving_atom": 72}], "other_changing_bonds": [{"atoms": "C7–H33", "length_ang": 1.754, "bond_order": 0.17}, {"atoms": "O11–H33", "length_ang": 1.039, "bond_order": 0.63}]}, "the products' complex"], "barrier_at_25_C_kJ_per_mol": {"ωB97M-V": 186.7, "PBE0-D3(BJ)": 179.9, "r²SCAN-D4": 171.6, "LC-ωPBE-D3(BJ)": 194.0, "ωB97M-V in C-PCM": 196.9}}, "net_reaction": {"about": "That bond's reaction with the neutral reagent, between separate molecules in the continuum with no explicit water, each at 1 mol/L but for water, which is pure. Against eight measured equilibria, ωB97M-V's net reactions are 28 kJ/mol (109%) too favourable for the four in which HF replaces a borate's OH, and 6 (47%) off on average for the rest.", "smiles": "F[Si](C[SiH3])(C[SiH3])C[SiH3] + O >> C[SiH3] + O[Si](F)(C[SiH3])C[SiH3]", "free_energy_at_25_C_kJ_per_mol": {"ωB97M-V": -97.0, "PBE0-D3(BJ)": -89.0, "r²SCAN-D4": -101.2, "LC-ωPBE-D3(BJ)": -87.9, "CCSD(T)": -96.1, "ωB97M-V in C-PCM": -104.1}, "energy_without_thermal_terms_by_ωB97M-V_kJ_per_mol": -81.1}, "other_saddles_or_held_points": {"about": "These are the structures' own B3LYP-D4 energies, with no thermal terms, above the reactants' complex. None is on the paths above.", "list": [{"between": ["the reactants' complex", "the products' complex"], "is_a_saddle": true, "energy_kJ_per_mol": 184.5, "changing_bonds_ang": ["Si–C 2.66", "C–H 1.77", "O–H 1.03"]}]}, "starts_in_the_search": 9108, "series": ["SiF–CH₂SiH₃, with F or CH₂SiH₃ on the centre, in which what changes is the number of CH₂SiH₃ groups on the centre", "Si(CH₂SiH₃)₂F–CH₂SiH₃ with each etchant"], "structures_ang": {"the separate cluster": ["F 1.048 1.313 -1.482", "Si 0.107 0.402 -0.483", "C -1.182 1.544 0.215", "Si -0.595 3.131 1.016", "C -0.642 -0.932 -1.536", "Si -1.724 -2.186 -0.661", "C 1.240 -0.271 0.827", "Si 2.597 -1.440 0.284", "H -1.891 1.805 -0.592", "H -1.756 0.974 0.968", "H -1.744 3.900 1.565", "H 0.107 3.996 0.033", "H 0.343 2.848 2.134", "H 0.167 -1.483 -2.047", "H -1.252 -0.450 -2.322", "H -2.887 -1.521 -0.017", "H -0.960 -2.898 0.396", "H -2.241 -3.198 -1.619", "H 1.707 0.579 1.356", "H 0.615 -0.798 1.572", "H 3.482 -0.796 -0.722", "H 2.025 -2.668 -0.327", "H 3.437 -1.850 1.440"], "the reactants' complex": ["F -0.187 1.369 -1.165", "Si -0.713 -0.169 -0.850", "C 0.440 -1.292 -1.775", "Si 0.472 -1.168 -3.643", "C -2.460 -0.254 -1.470", "Si -3.348 -1.890 -1.252", "C -0.590 -0.393 0.988", "Si -1.558 0.770 2.089", "O 2.389 2.078 -0.118", "O 1.807 2.991 2.423", "O 3.183 -0.325 0.953", "O 2.213 0.457 3.404", "H 1.463 -1.116 -1.399", "H 0.180 -2.332 -1.506", "H -0.854 -1.515 -4.219", "H 0.817 0.210 -4.079", "H 1.480 -2.098 -4.216", "H -3.057 0.522 -0.957", "H -2.469 -0.007 -2.546", "H -2.615 -2.983 -1.942", "H -4.721 -1.822 -1.817", "H -3.454 -2.243 0.187", "H -0.917 -1.425 1.214", "H 0.474 -0.334 1.272", "H -3.015 0.679 1.804", "H -1.349 0.438 3.522", "H -1.137 2.179 1.877", "H 2.151 2.480 0.754", "H 1.536 1.946 -0.567", "H 0.862 3.196 2.495", "H 1.912 2.112 2.866", "H 2.647 -1.038 0.575", "H 2.898 0.494 0.472", "H 2.595 0.086 2.569", "H 2.926 0.399 4.057"], "saddle 1": ["F 0.577 -0.096 -1.513", "Si -0.334 -0.999 -0.325", "C -1.401 -1.960 -1.530", "Si -2.898 -1.082 -2.214", "C 1.274 -1.907 0.142", "Si 2.684 -0.783 0.637", "C -1.243 -1.220 1.355", "Si -0.557 -0.481 2.922", "O 1.190 3.275 1.782", "O 0.076 3.040 -0.746", "O -1.187 0.821 -0.308", "O 2.081 2.003 -2.356", "H -1.753 -2.876 -1.023", "H -0.781 -2.280 -2.385", "H -3.695 -1.993 -3.084", "H -2.520 0.091 -3.044", "H -3.805 -0.612 -1.134", "H 1.624 -2.471 -0.740", "H 1.085 -2.634 0.948", "H 2.207 0.493 1.238", "H 3.522 -0.418 -0.535", "H 3.581 -1.416 1.643", "H -1.259 -2.314 1.513", "H -2.299 -0.907 1.268", "H -0.483 1.005 2.851", "H -1.402 -0.815 4.103", "H 0.814 -0.981 3.214", "H 1.925 2.640 1.780", "H 0.531 2.864 2.366", "H 0.498 3.187 0.134", "H 0.821 2.826 -1.355", "H -0.678 1.677 -0.534", "H -1.805 1.031 0.408", "H 1.976 2.139 -3.310", "H 1.633 1.153 -2.168"], "intermediate 1": ["F 0.743 0.705 -0.939", "Si 0.181 -0.815 -0.107", "C -1.128 -1.058 -1.442", "Si -2.734 -0.151 -1.146", "C 1.925 -1.500 -0.343", "Si 3.260 -0.632 0.634", "C -0.478 -2.149 1.150", "Si 0.396 -2.511 2.752", "O -1.162 4.003 -1.198", "O -0.117 2.976 1.061", "O -0.202 0.464 1.157", "O -0.063 2.223 -2.949", "H -1.377 -2.130 -1.511", "H -0.742 -0.738 -2.424", "H -3.713 -0.413 -2.237", "H -2.539 1.320 -1.074", "H -3.370 -0.580 0.128", "H 2.207 -1.399 -1.405", "H 1.949 -2.571 -0.088", "H 3.639 0.661 0.007", "H 4.494 -1.461 0.724", "H 2.837 -0.336 2.029", "H -0.483 -3.096 0.580", "H -1.537 -1.940 1.392", "H 1.800 -2.957 2.543", "H 0.442 -1.313 3.639", "H -0.281 -3.588 3.532", "H -2.123 3.879 -1.180", "H -0.837 3.384 -1.901", "H 0.794 3.305 1.109", "H -0.501 3.368 0.227", "H -0.138 1.501 1.056", "H -0.661 0.229 1.978", "H 0.222 1.581 -2.256", "H -0.701 1.740 -3.496"], "saddle 2": ["F -1.626 -0.760 -0.153", "Si 0.195 -0.432 0.023", "C -0.040 1.058 -1.117", "Si -0.038 0.636 -2.935", "C 0.458 -2.189 -0.622", "Si 0.282 -3.514 0.678", "C 2.040 -0.095 0.574", "Si 3.381 0.037 -0.707", "O -0.321 -0.228 1.742", "O -2.122 1.287 2.332", "O -3.787 0.630 0.342", "O -0.875 3.525 1.506", "H 0.744 1.812 -0.943", "H -1.014 1.532 -0.910", "H -0.108 1.858 -3.783", "H 1.193 -0.100 -3.328", "H -1.200 -0.221 -3.291", "H 1.472 -2.291 -1.042", "H -0.265 -2.425 -1.420", "H 0.593 -4.863 0.126", "H -1.098 -3.573 1.229", "H 1.210 -3.286 1.819", "H 2.357 -0.890 1.277", "H 2.078 0.854 1.144", "H 4.726 0.226 -0.087", "H 3.482 -1.176 -1.564", "H 3.174 1.198 -1.617", "H 0.411 -0.022 2.346", "H -1.204 0.456 2.024", "H -1.740 2.168 2.066", "H -2.864 1.114 1.688", "H -4.516 0.030 0.561", "H -3.037 0.046 0.060", "H -0.518 3.290 0.634", "H -1.422 4.310 1.345"], "intermediate 2": ["F -0.381 0.168 1.533", "Si -0.333 0.542 -0.337", "C -2.161 0.055 -0.350", "Si -2.451 -1.782 -0.464", "C 0.223 2.285 0.148", "Si 2.070 2.462 0.332", "C -0.105 0.699 -2.283", "Si -0.929 2.093 -3.192", "O 1.369 -0.309 3.360", "O 1.886 -2.059 1.544", "O 0.852 -0.743 -0.288", "O 0.297 -4.098 1.913", "H -2.667 0.410 0.562", "H -2.669 0.512 -1.215", "H -3.902 -2.108 -0.561", "H -1.928 -2.507 0.726", "H -1.795 -2.371 -1.663", "H -0.234 2.592 1.102", "H -0.086 3.015 -0.619", "H 2.461 3.872 0.620", "H 2.600 1.629 1.444", "H 2.786 2.059 -0.909", "H 0.972 0.775 -2.527", "H -0.455 -0.244 -2.744", "H -0.199 3.380 -3.010", "H -1.001 1.860 -4.665", "H -2.331 2.334 -2.745", "H 2.036 0.395 3.387", "H 0.675 0.010 2.717", "H 1.289 -2.860 1.718", "H 1.802 -1.440 2.351", "H 1.438 -1.508 0.750", "H 1.239 -0.945 -1.151", "H -0.597 -3.798 1.675", "H 0.229 -4.374 2.841"], "saddle 3": ["F 1.713 -1.499 0.472", "Si 0.096 -1.241 0.045", "C -0.240 -2.847 -0.829", "Si 0.295 -2.901 -2.621", "C -0.619 -0.985 1.741", "Si -0.214 0.647 2.563", "C -2.261 -0.373 -0.955", "Si -3.155 1.094 -0.347", "O 3.638 0.426 0.950", "O 0.399 0.108 -0.913", "O 2.148 1.882 -0.569", "O 1.169 3.942 0.666", "H 0.306 -3.642 -0.290", "H -1.312 -3.092 -0.783", "H 1.734 -2.551 -2.759", "H -0.489 -1.954 -3.453", "H 0.108 -4.265 -3.187", "H -1.713 -1.096 1.713", "H -0.222 -1.785 2.392", "H 1.241 0.746 2.848", "H -0.940 0.779 3.854", "H -0.587 1.806 1.715", "H -2.676 -1.280 -0.483", "H -2.360 -0.493 -2.050", "H -4.594 1.296 -0.751", "H -2.502 2.380 -0.759", "H -3.201 1.128 1.148", "H 4.492 0.186 0.558", "H 3.079 -0.374 0.867", "H 2.811 1.404 0.042", "H -0.603 0.261 -1.103", "H 1.387 1.188 -0.729", "H 1.761 2.685 -0.078", "H 0.289 3.727 1.019", "H 1.022 4.691 0.065"], "the products' complex": ["F -2.787 -1.377 -1.676", "Si -1.289 -0.901 -1.217", "C -1.163 0.898 -1.635", "Si -1.324 1.398 -3.434", "C -0.084 -1.995 -2.089", "Si 1.746 -1.657 -1.846", "C 1.725 1.033 1.385", "Si 1.152 2.792 1.133", "O 0.547 -2.469 2.087", "O -0.217 -0.686 4.043", "O -1.179 -1.171 0.394", "O -1.955 0.489 2.294", "H -1.927 1.444 -1.053", "H -0.180 1.253 -1.280", "H -1.169 2.868 -3.582", "H -2.652 1.014 -3.977", "H -0.278 0.736 -4.256", "H -0.292 -1.932 -3.172", "H -0.280 -3.040 -1.788", "H 2.552 -2.525 -2.743", "H 2.068 -0.241 -2.160", "H 2.158 -1.927 -0.446", "H 1.054 0.333 0.867", "H 1.725 0.775 2.456", "H 1.985 3.749 1.910", "H 1.222 3.185 -0.299", "H -0.260 2.961 1.576", "H 1.454 -2.323 1.777", "H -0.023 -2.071 1.387", "H 0.116 -1.372 3.412", "H -0.654 -1.184 4.751", "H 2.744 0.894 0.992", "H -1.517 -0.499 1.057", "H -1.664 1.400 2.131", "H -1.352 0.145 3.003"], "saddle 4": ["F 0.601 0.526 -1.807", "Si 0.175 -0.656 -0.674", "C -1.098 -1.577 -1.667", "Si -2.825 -0.857 -1.625", "C 1.848 -1.423 -0.419", "Si 3.080 -0.386 0.535", "C -0.669 -2.051 1.452", "Si 0.249 -2.180 3.024", "O -0.177 4.318 -0.515", "O 0.407 2.644 1.254", "O -0.397 0.438 0.473", "O -0.782 2.758 -2.613", "H -1.158 -2.624 -1.335", "H -0.761 -1.581 -2.720", "H -3.726 -1.602 -2.545", "H -2.823 0.567 -2.056", "H -3.410 -0.922 -0.263", "H 2.283 -1.608 -1.419", "H 1.750 -2.397 0.082", "H 3.470 0.815 -0.252", "H 4.314 -1.163 0.825", "H 2.527 0.090 1.828", "H -0.449 -2.931 0.825", "H -1.763 -2.030 1.618", "H 1.710 -2.401 2.790", "H 0.154 -0.931 3.847", "H -0.126 -3.269 3.997", "H -0.948 4.850 -0.258", "H -0.461 3.791 -1.314", "H 1.374 2.631 1.362", "H 0.167 3.363 0.520", "H 0.093 1.682 0.912", "H -0.589 -0.325 1.151", "H -0.318 1.929 -2.375", "H -1.720 2.512 -2.641"]}, "run_times": ["search by a learned potential (OrbMol-v2) plus a model of solvation (35 atoms): 1,219 s on 32 vCPUs (AMD EPYC).", "convergence of saddles, with the descents to their ends, by B3LYP-D4 in C-PCM water, in PySCF, 6 runs (35 atoms): 634 to 1,312 s each on 16 vCPUs (AMD EPYC, Intel Xeon).", "relaxation of the lowest candidates by B3LYP-D4 in C-PCM water, in PySCF, 5 runs (35 atoms): 145 to 2,797 s each on 16 vCPUs (AMD EPYC, Intel Xeon).", "vibrations by B3LYP-D4 in C-PCM water, in PySCF, 8 runs (35 atoms): 795 to 1,049 s each on 32 vCPUs (AMD EPYC, Intel Xeon).", "def2-TZVPD single points in PySCF, in four functionals in SMD water, and in ωB97M-V also in C-PCM and a vacuum, 9 runs (35 atoms): 600 to 986 s each on 8 vCPUs (AMD EPYC, Intel Xeon).", "search by a learned potential (OrbMol-v2) plus a model of solvation, 3 runs (12 to 23 atoms): 70 to 287 s each on 16 vCPUs (AMD EPYC).", "relaxation of the lowest candidates by B3LYP-D4 in C-PCM water, in PySCF, 2 runs (18 to 23 atoms): 189 to 201 s each on 8 vCPUs (AMD EPYC, Intel Xeon).", "vibrations by B3LYP-D4 in C-PCM water, in PySCF, 2 runs (18 to 23 atoms): 247 to 598 s each on 16 vCPUs (AMD EPYC).", "relaxation of the lowest candidates by B3LYP-D4 in C-PCM water, in PySCF, 3 runs (3 to 12 atoms): 17 to 133 s each on 4 vCPUs (AMD EPYC, Intel Xeon).", "vibrations by B3LYP-D4 in C-PCM water, in PySCF, 3 runs (3 to 12 atoms): 7 to 235 s each on 4 vCPUs (AMD EPYC, Intel Xeon).", "search by a learned potential (OrbMol-v2) plus a model of solvation, 2 runs (3 to 8 atoms): 10 to 21 s each on 4 vCPUs (AMD EPYC, Intel Xeon).", "def2-TZVPD single points in PySCF, in four functionals in SMD water, and in ωB97M-V also in C-PCM and a vacuum, 5 runs (3 to 23 atoms): 18 to 514 s each on 4 vCPUs (AMD EPYC)."]}